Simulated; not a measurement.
{"formula": "PtGa", "space_group": "P2_13", "property": "electron–phonon coupling and superconductivity", "method": {"name": "Harmonic phonons and their coupling to the electrons by linear response in PBEsol, with spin–orbit coupling, and then the isotropic Eliashberg equations, with an assumed μ* of 0.13, the conventional value (arXiv:cond-mat/9604124), which we take at the phonons' root mean square energy", "program": "dft", "known_error": "In our tests on 11 heavy superconductors it gave 0.4 to 3.4 times the measured transition temperatures, and typically 0.8 times."}, "notes": ["The mesh of phonons stands for a supercell 15 Å wide. The electrons' smearing of 0.4 eV, with which the phonons were calculated, can hide a weak charge-density wave. For the sums over the Fermi surface, the phonons and their coupling were interpolated onto a much denser mesh.", "A transition temperature of zero means that none was found down to 0.1 K.", "It's in PBEsol since we don't run r²SCAN's linear response with spin–orbit coupling.", "The remaining notes are on the crystal's structure and ground state.", "A real form can lie above another if it is made at high pressure or temperature. DFT can also misrank two forms, as r²SCAN puts rutile above anatase, and hcp Co above bcc."], "caution": "Some of these results are doubtful; see the notes after them.", "values": {"electron_phonon_coupling_lambda": 0.22, "lambda_by_the_element_that_moves": {"Pt": 0.15, "Ga": 0.08}, "three_lowest_branches_share_of_lambda_percent": 23, "most_strongly_coupled_share_of_the_zone_that_gives_half_of_lambda_percent": 39, "superconducting_temperature_K": 0.0, "superconducting_temperature_at_other_mu_star_K": {"0.10": 0, "0.16": 0}, "superconducting_temperature_anisotropic_K": 0.0, "sommerfeld_coefficient_with_phonon_enhancement_mJ_per_K2_per_mol_of_formula_units": 1.2, "states_of_both_spins_at_fermi_level_per_eV_per_atom": 0.21, "plasma_energy_eV": 2.8, "root_mean_square_fermi_speed_1e6_m_per_s": 0.46, "coupling_weighted_logarithmic_mean_phonon_energy_meV": 12, "coupling_weighted_root_mean_square_phonon_energy_meV": 15, "lambda_times_mean_square_phonon_energy_meV2": 49, "phonon_energy_below_which_half_of_lambda_lies_meV": 11, "highest_phonon_energy_meV": 29}, "measured": ["Measured: superconducting temperature 1.74 K (B20)."], "structure": {"cell": {"a": 4.919}, "sites": [["Pt", "4a", 0.3511, 0.3511, 0.3511], ["Ga", "4a", 0.657, 0.657, 0.657]], "relaxed_in": "r²SCAN", "starting_structure": "a calculated one from the Materials Project"}, "ground_state": {"method": "r²SCAN", "program": "dft", "energy_above_hull_meV_per_atom": 32, "magnetic_order": "none"}, "notes_on_the_results": {"notes": ["The values aren't for the structure given, but for the one to which it relaxes again in PBEsol without spin–orbit coupling, where its volume is 1.0% smaller.", "With an eighth of the points on the mesh for the Fermi surface, λ comes out 1% lower. The full mesh's density of states is within 3% of the converged one. The phonons' own mesh wasn't refined. The phonons were calculated directly at none of the wavevectors that would double the primitive cell, so an instability there could be missed.", "The remaining notes are on the crystal's structure and ground state.", "The crystal lies 32 meV per atom above another structure of this formula, one from Alexandria in space group P6_3/mmc."]}, "run_times": {"this_property": ["PBEsol single point, 2 runs (8 atoms): 5 s (5×5×5 k-mesh) and 11 s (686 k-points) on 4 vCPUs (AMD EPYC).", "PBEsol relaxation (8 atoms, 432 k-points, 5 steps): 14 s on 4 vCPUs (AMD EPYC).", "PBEsol+SOC DFPT electron–phonon coupling with its ground state, Boltzmann resistivity and Eliashberg equations (8 atoms, 6×6×6 k-mesh, 3×3×3 q-mesh, 18×18×18 fine k- and q-mesh): 16 min on 60 vCPUs (AMD EPYC).", "Together these used 16 vCPU-hours."]}}